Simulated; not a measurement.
{"formula": "CdTe", "space_group": "F-43m", "property": "point defect", "of": {"defect": "Fe on Cd's site"}, "method": {"name": "DD-RSH-CAM supercell at one k-point, with the atoms relaxed from where r²SCAN+rVV10 left them after a search in PBEsol, and corrected for its size, with r²SCAN+rVV10's changes of energy in a larger supercell of 128 atoms", "program": "VASP 6.6.1, with our DFT code for the band gap and the permittivities, and pydefect 0.10.1 for the correction", "known_error": "Only four levels of V to Ni in semiconductors were checked, which were 0.5 eV from measured ones on average and up to 1.2; those tests had no larger supercell and no relaxation in the hybrid. This method failed a later check on 3d metals on a host atom's site, though it would have passed without the cases in Ge. It missed 4 of 13 measured levels, and we allowed at most a fifth. With each missed one put at a band edge, it was off by 27% of the gap on average, and a guess of mid-gap by 28%. That leaves out 32 more, which it hadn't settled or hadn't been run for. Of the 8 in hosts other than Ge it missed 1, and was off by 19%, against that guess's 23%."}, "notes": ["Charges from +2 to −2 were calculated, in a supercell of 54 atoms whose images lie 13.8 Å apart. There, at one mean-value k-point, away from Γ, VASP relaxed 25 defect structures with PBEsol, and then, with r²SCAN+rVV10, the best at each charge that the defect held. A relaxation stops, often at its first step in the second functional, once it is predicted to gain under 4 meV more in the first or 8 meV in the second, and that gain is counted. One that runs out of steps may have up to 50 meV left. The size correction (after Kumagai and Oba) uses a static permittivity of 10.5.", "Where Fe has a partly filled d or f shell, its levels are less sure, since its starting structures and spins come from semilocal functionals, and a hybrid too can misplace such a shell.", "An electron that might trap itself beside it wasn't sought. Only the nearest neighbours are listed, so longer bonds may be left out.", "The remaining notes are on the crystal's structure and ground state.", "Without spin–orbit coupling, a narrow gap in r²SCAN+rVV10 of a compound of Sb, Te, Hg or Tl can be too wide as well as too narrow.", "With spin–orbit coupling a gap in r²SCAN+rVV10 is usually too narrow, so it needn't be nearer the real one than the gap without."], "values": {"host_band_gap_eV": 1.97, "stable_charges": [0], "transition_levels": []}, "structure": {"cell": {"a": 6.52}, "sites": [["Cd", "4a", 0, 0, 0], ["Te", "4c", 0.25, 0.25, 0.25]], "relaxed_in": "r²SCAN+rVV10", "starting_structure": "a measured one from the Crystallography Open Database"}, "ground_state": {"method": "r²SCAN+rVV10", "program": "our DFT code", "energy_above_hull_meV_per_atom": 0, "magnetic_order": "none"}, "notes_on_the_results": {"notes": ["VASP then relaxed the perfect cell and five of the defect's structures in DD-RSH-CAM, on the same lattice but without dispersion forces. The perfect cell's atoms hardly moved. The valence-band top is the perfect cell's highest level, moved by r²SCAN's step from its k-point to the true top, and the gap of 2.0 eV is DD-RSH-CAM's by our DFT code. These values leave out spin–orbit coupling, which narrows the ground state's gap by 0.26 eV. DD-RSH-CAM's share of exact exchange falls from 100% at short range to 13% at long range, which is the inverse of the crystal's electronic permittivity, and is half way between at 0.4 Å.", "With r²SCAN+rVV10, VASP also relaxed the states that are stable or nearly so in a larger supercell, of 128 atoms whose images lie 18.4 Å apart, and corrected them likewise. That changed their energies by −0.04 eV at +1, −0.01 eV at 0 and −0.01 eV at −1. DD-RSH-CAM wasn't run in that cell, and its energies at those charges are given the same changes.", "The defect is neutral at every Fermi level, with no level found in the gap. No positive state was found to be stable in the gap (though the crossing (+1/0) lies only 0.16 eV inside the valence band). No negative state was found to be stable in the gap.", "Counting from the valence-band top, the study from r²SCAN+rVV10's energies, in HSE06's gap of 1.6 eV, has (+1/0) at 0.41 eV. That puts (+1/0) 1.16 eV below HSE06's conduction-band bottom.", "At a charge of 0, with four unpaired electrons and 99% of the atoms' spin on one Fe, it has 4 Te at 2.75 Å, where Cd had 4 Te at 2.82 Å.", "In DD-RSH-CAM some of the charge is in a band at a charge of +2, so that state is left out.", "The defect's own relaxation in DD-RSH-CAM gained 0.01 eV at +1, 0.07 eV at 0 and 0.05 eV at −1.", "The functionals r²SCAN+rVV10, HSE06 and DD-RSH-CAM disagree on whether this defect can turn positive (a donor level): in r²SCAN+rVV10 it is stable at a charge of +1 and 0; in HSE06 and DD-RSH-CAM at 0. A level counts here however deep it is, and needn't dope the crystal. No level has a value in two of them. These results aren't independent: each hybrid starts from r²SCAN+rVV10's structures and spins and tries no other charge, and r²SCAN+rVV10 takes HSE06's band edges."]}, "run_times": {"this_property": ["Our DFT code, r²SCAN DFPT permittivity and Born charges with their ground state (2 atoms, 7×7×7 k-mesh, 10×10×10 k-mesh for the density and further k-points of its own for the field's response): 17 s on 4 vCPUs (AMD EPYC).", "Our DFT code, RPA@r²SCAN dielectric matrix at one q-point with its ground state (2 atoms, 2×2×2 k-mesh, 622 empty bands, 150 eV screening cutoff): 3 s on 4 vCPUs (AMD EPYC).", "Our DFT code, DD-RSH-CAM single point (2 atoms, 6×6×6 k-mesh): 12 s on 16 vCPUs (AMD EPYC).", "Our DFT code, r²SCAN single point, 2 runs (2 atoms): 2 s (5×5×5 k-mesh) and 3 s (8×8×8 k-mesh) on 4 vCPUs (Intel Xeon 6975P-C).", "Our DFT code, r²SCAN single point with band energies, 3 runs (2 atoms): from 3 s (7×7×7 k-mesh, bands at 4 k-points) to 5 s (5×5×5 k-mesh, bands at 2 k-points) on 4 vCPUs, summing to 12 s.", "Our DFT code, HSE06 single point (2 atoms, 6×6×6 k-mesh): 4 s on 16 vCPUs (AMD EPYC).", "Our DFT code, r²SCAN DFPT Γ-point phonons, permittivity and Born charges with their ground state (2 atoms, 7×7×7 k-mesh, 10×10×10 k-mesh for the density and further k-points of its own for the field's response): 36 s on 4 vCPUs (AMD EPYC).", "pydefect, finite-size charge corrections, 31 runs: 2 to 3 s each on 4 vCPUs, summing to 71 s.", "Its runs, timed or not, include those on the perfect crystal, and the semilocal search for the defect's structures."]}}